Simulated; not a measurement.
{"formula": "GeIrO4", "space_group": "Cmmm", "property": "magnetic ordering temperature, exchange couplings and magnons", "method": {"name": "r²SCAN linear response, with a classical Monte Carlo", "program": "The DFT code and UppASD 6.0.2"}, "notes": ["These values belong to the calculated collinear order, which may well not be the real one, and another order would have others.", "The spins are turned slightly, with all the electrons free to relax, and the energy is mapped on E = −Σ J e·e over pairs of unit vectors, so a positive J favours parallel spins.", "The model leaves out anisotropy, which can hold a collinear order against a small gain.", "The Curie–Weiss temperature is much rougher than an ordering temperature, and can have the wrong sign where couplings compete.", "A coupling's neighbours are the number of such pairs that an atom of its first site has, on average.", "An element's sites are numbered as they come in the structure.", "The values leave out spin–orbit coupling.", "The remaining notes are on the crystal's structure and ground state.", "Without a U, r²SCAN can turn an insulating oxide or halide with moments into a metal.", "The magnetic orders were compared without spin–orbit coupling, which is strong on Ir, and can change which is lowest.", "r²SCAN can give a metal moments that are too large, or that the real one lacks, and can choose the wrong order."], "caution": "Some of these results are doubtful; see the notes after them.", "values": {"neel_temperature_K": null, "mean_field_temperature_K": null, "curie_weiss_temperature_K": -1.1, "model_keeps_the_order": false, "magnon_bandwidth_meV": null, "mean_spins_with_what_they_induce_μB": {"Ir": 0.8}, "chief_couplings": [{"pair": "Ir–Ir", "distance_Å": 3.03, "neighbours": 2, "spins": "parallel", "J_meV": 6.83}, {"pair": "Ir–Ir", "distance_Å": 4.47, "neighbours": 2, "spins": "parallel", "J_meV": -4.19}, {"pair": "Ir–Ir", "distance_Å": 4.47, "neighbours": 2, "spins": "opposed", "J_meV": -0.56}, {"pair": "Ir–Ir", "distance_Å": 5.4, "neighbours": 4, "spins": "parallel", "J_meV": 2.81}, {"pair": "Ir–Ir", "distance_Å": 5.4, "neighbours": 4, "spins": "opposed", "J_meV": 0.15}, {"pair": "Ir–Ir", "distance_Å": 6.07, "neighbours": 2, "spins": "parallel", "J_meV": -4.49}, {"pair": "Ir–Ir", "distance_Å": 6.34, "neighbours": 2, "spins": "opposed", "J_meV": -1.6}, {"pair": "Ir–Ir", "distance_Å": 9.1, "neighbours": 2, "spins": "parallel", "J_meV": 2.6}]}, "structure": {"cell": {"a": 6.296, "b": 6.34, "c": 3.033}, "sites": [["Ge", "2a", 0, 0, 0], ["Ir", "2c", 0.5, 0, 0.5], ["O", "4g", 0.2986, 0, 0], ["O", "4j", 0, 0.1868, 0.5]], "relaxed_in": "r²SCAN", "starting_structure": "a calculated one from the Open Quantum Materials Database"}, "ground_state": {"method": "r²SCAN", "program": "dft", "energy_above_hull_meV_per_atom": 99, "magnetic_order": "antiferromagnetic", "kind_of_order_is_decided_in_this_method": false}, "notes_on_the_results": {"notes": ["An oxide or a halide without a gap is often a false metal, whose couplings can be far from the real crystal's.", "In this calculation it is a metal. The moment on O1 (0.11 μB) counts as induced, and not as a spin. Induced moments are by Hirshfeld's partitioning.", "All of one atom's couplings add up to: Ir +14.6 meV. In such a sum each counts as positive where it favours this order. The model fades them out between 12 and 24 Å, and each sum is of the faded ones, though the chief couplings are given whole. Pairs that the crystal's symmetry relates have different couplings in this order, which no Heisenberg model on a rigid lattice would give. The couplings are therefore averaged, and then add up to: Ir +15.8 meV. In the model, parallel spins lie 8.0 meV per spin above this order, with the structure held.", "In the model this order is stable against every small turn, so no spiral, canting or other order lies lower. That is for the averaged couplings. With those that were calculated, a small turn lowers this order's energy markedly, so a canted state or another order may lie lower.", "In a classical Monte Carlo (UppASD) it orders at 32 K, against 61 K in mean field. Moments this small change their size as they turn, which the model leaves out, so the temperatures may be wrong by a factor of two or more. Couplings that oppose this order cancel 64% of those that favour it. The Monte Carlo's figure is sensitive to errors in that share.", "Magnons, by UppASD's linear spin-wave theory without anisotropy: their band is 148 meV wide, and long waves travel at 17 km/s in the fastest direction. The long waves' speed in the slowest direction couldn't be settled. The higher magnons would be broadened by the electrons' spin flips. The model holds these small moments at a fixed size, so its magnons may be far off.", "Since the couplings that were calculated leave this order far from stable, neither its ordering temperatures nor its magnons count as values.", "The response is on a k-mesh of 810 points, with a smearing of 0.1 eV.", "A metal's distant couplings converge slowly. In our test on 142 metals of up to 16 atoms, by the force theorem, a k-mesh 1.5 times as fine, with the couplings faded out by 36 Å, changed the mean-field temperature by a median 1%. It changed those stiffnesses and magnon speeds that we would give as values by a median 3%, and one in ten by over 14%, and it reversed the order's stability against small turns in 9 of the metals.", "With all its spins parallel, the crystal lies 3.7 meV per spin above this order in r²SCAN, which is far less than in the model. The long magnons' speed rests on that energy, so the model's is doubtful.", "The remaining notes are on the crystal's structure and ground state.", "The gap with spin–orbit coupling isn't given, since it didn't pass our checks.", "The magnetic order is undecided, since the lowest states are too close to rank with confidence."]}, "run_times": {"this_property": ["r²SCAN single point (12 atoms, 120 k-points, spin-polarised, light settings): 13 s on 4 vCPUs (AMD EPYC).", "r²SCAN single point with exchange couplings (12 atoms, 810 k-points, spin-polarised): 20 min on 8 vCPUs (Intel Xeon).", "UppASD, classical Heisenberg Monte Carlo temperature scan with the model's ground state and spin waves (2 spins and 952 couplings per cell, supercells of some thousands of spins): 6.4 min on 2 vCPUs (AMD EPYC).", "Together these used 2.9 vCPU-hours."]}}